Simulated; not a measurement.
{"formula": "LiAgTe", "space_group": "F-43m", "property": "relaxed structure and formation energy", "method": {"name": "r²SCAN", "program": "dft", "known_error": "On compounds other than oxides and halides in our tests, it missed measured formation enthalpies by 0.06 eV per atom and volumes by 1.6% on average. Its competing phases and elements may have used any of our builds. Put on one zero, their energies agreed within 0.13 meV per atom in nine of ten, but about one magnetic run in fifty ended in another state."}, "notes": ["A learned potential took the relaxation's first steps, and DFT finished it. No distortion of lower symmetry was looked for, except any that an order of spins or orbitals brings, so the crystal may be unstable against one.", "The values with spin–orbit coupling rest on a further run, with no atom moved. All the others leave it out.", "The hull is built from a list of measured and predicted phases of these elements, in the same method. Most of those were relaxed by a learned potential and then loosely by DFT, which in a few left the potential's cell as it was.", "In our tests the cohesive energies of 22 transition metals missed by 0.4 eV per atom on average, and a compound carries its elements' errors in proportion.", "The formation energy is relative to bcc Li, fcc Ag and trigonal Te.", "r²SCAN puts Cu's and Ag's filled d levels too high, so such a compound's gap is typically 0.6 to 1.1 eV too narrow, and can close.", "With spin–orbit coupling a gap in r²SCAN is usually too narrow, so it needn't be nearer the real one than the gap without."], "structure": {"cell": {"a": 6.508}, "sites": [["Li", "4a", 0, 0, 0], ["Ag", "4c", 0.25, 0.25, 0.25], ["Te", "4b", 0.5, 0.5, 0.5]], "relaxed_in": "r²SCAN", "before_relaxation": {"source": "a calculated one from the Alexandria database", "space_group": "F-43m", "cell": {"a": 6.542}, "sites": [["Li", "4a", 0, 0, 0], ["Ag", "4c", 0.25, 0.25, 0.25], ["Te", "4b", 0.5, 0.5, 0.5]]}}, "values": {"formation_energy_eV_per_atom": -0.604, "energy_above_hull_meV_per_atom": 45, "cohesive_energy_eV_per_atom": 2.84, "band_gap_eV": 0.79, "gap_is_direct": true, "least_direct_gap_eV": 0.79, "density_g_per_cm3": 5.84, "volume_Å3_per_atom": 22.97, "magnetic_order": "none", "formation_energy_with_spin_orbit_eV_per_atom": -0.598, "band_gap_with_spin_orbit_eV": 0.58, "least_direct_gap_with_spin_orbit_eV": 0.58, "dimensions_of_bonding": 3, "is_polar": false, "nearest_neighbours_Å": {"Ag–Te": 2.82, "Li–Ag": 2.82}, "neighbours": {"Li": "4 Ag at 2.82 Å and 6 Te at 3.25 Å", "Ag": "4 Li at 2.82 Å and 4 Te at 2.82 Å [AgTe₄ tetrahedron]", "Te": "4 Ag at 2.82 Å and 6 Li at 3.25 Å [TeAg₄ tetrahedron]"}, "lowest_mixture_of_other_formulas": [{"formula": "Ag2Te", "space_group": "P2_1/c", "share_of_atoms": 0.5, "formation_energy_eV_per_atom": -0.103, "structure_is_from": "our own calculations"}, {"formula": "Li2Te", "space_group": "Fm-3m", "share_of_atoms": 0.5, "formation_energy_eV_per_atom": -1.196, "structure_is_from": "the Materials Project"}], "energy_above_that_mixture_meV_per_atom": 45}, "notes_on_the_results": {"notes": ["Through its 6 Te, Li shares faces with 4 Ag, edges with 12 Li, and corners with 6 Li (Li–Te–Li 180°) and 12 Ag. Through its 4 Te, Ag shares faces with 4 Li, and corners with 12 Li and 12 Ag (Ag–Te–Ag 109°).", "Another structure of this formula, one from OQMD in space group F-43m too but with its atoms arranged differently, lies 34 meV per atom below the crystal. That structure has a formation energy of −0.639 eV per atom and 23.9 Å³ per atom, and is listed with 3 atoms in its primitive cell. On its own mesh of k-points, that structure's gap is 1.2 eV in r²SCAN.", "No moments survive from a start with parallel spins.", "The band gap is direct, at Γ."]}, "run_times": {"relaxation_and_ground_state": ["The learned potential PET-MAD, first guess at the structure, which DFT may not use (3 atoms): 11 s on 4 vCPUs (Intel Xeon).", "r²SCAN single point, 3 runs (3 atoms): from 4 s (6×6×6 k-mesh) to 9 s (8×8×8 k-mesh) on 4 vCPUs (Intel Xeon), summing to 18 s.", "r²SCAN relaxation (3 atoms, 7×7×7 k-mesh, 2 steps): 6 s on 4 vCPUs (Intel Xeon).", "r²SCAN single point with band energies, 2 runs (3 atoms, 7×7×7 k-mesh): 7 s (bands at 72 k-points) and 7 s (bands at 2 k-points) on 4 vCPUs (Intel Xeon).", "r²SCAN+SOC single point with band energies, 2 runs (3 atoms, 6×6×6 k-mesh): 7 s (bands at 8 k-points) and 13 s (with a search for the band edges over many further k-points) on 4 vCPUs (Intel Xeon).", "Together these used 4.6 vCPU-minutes."]}}